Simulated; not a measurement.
{"formula": "BaZr2F11", "space_group": "Ibam", "property": "relaxed structure and formation energy", "method": {"name": "r²SCAN", "program": "dft", "known_error": "On oxides and halides in our tests, it missed measured formation enthalpies by 0.07 eV per atom and volumes by 1% on average. Its competing phases and elements may have used one too. Put on one zero, their energies agreed within 0.13 meV per atom in nine of ten, but about one magnetic run in fifty ended in another state."}, "notes": ["A learned potential took the relaxation's first steps, and DFT finished it. No distortion of lower symmetry was looked for, except any that an order of spins or orbitals brings, so the crystal may be unstable against one.", "The hull is built from a list of measured and predicted phases of these elements, in the same method. Most of those were relaxed by a learned potential and then loosely by DFT, which in a few left the potential's cell as it was.", "In our tests the cohesive energies of 22 transition metals missed by 0.4 eV per atom on average, and a compound carries its elements' errors in proportion.", "The states at the Fermi level are averaged over about 0.1 eV.", "A label such as F1 counts that element's sites, in the structure's order.", "The formation energy is relative to bcc Ba, ω-Zr (lower in r²SCAN than its usual form) and F₂ molecules.", "Our list of phases has no other structure of this formula, so none was compared.", "r²SCAN can give a metal moments that are too large, or that the real one lacks, and can choose the wrong order."], "caution": "Some of these results are doubtful; see the notes after them.", "values": {"formation_energy_eV_per_atom": -3.726, "energy_above_hull_meV_per_atom": 106, "cohesive_energy_eV_per_atom": 5.38, "band_gap_eV": 0.0, "states_at_fermi_level_per_eV_per_atom": 0.75, "unenhanced_sommerfeld_coefficient_mJ_per_K2_per_mol_of_atoms": 1.77, "density_g_per_cm3": 3.5, "volume_Å3_per_atom": 17.92, "magnetic_order": "ferromagnetic", "kind_of_order_is_decided_in_this_method": false, "net_moment_μB_per_formula_unit": 1.0, "dimensions_of_bonding": 3, "is_polar": false, "nearest_neighbours_Å": {"Zr–F": 2.0, "Ba–F": 2.66}, "neighbours": {"Ba": "8 F (4 at 2.66 and 4 at 2.67 Å) [BaF₈ square antiprism]", "Zr": "7 F at 2.00 to 2.18 Å", "F1": "2 Zr at 2.12 Å (180° apart)", "F2": "2 Zr at 2.11 and 2.18 Å (162° apart)", "F3": "1 Zr at 2.03 Å and 1 Ba at 2.67 Å", "F4": "1 Zr at 2.00 Å and 1 Ba at 2.66 Å"}, "lowest_mixture_of_other_formulas": [{"formula": "BaZrF6", "space_group": "P2_1/c", "share_of_atoms": 0.571, "formation_energy_eV_per_atom": -4.173, "structure_is_from": "the Materials Project"}, {"formula": "ZrF4", "space_group": "P2_1/c", "share_of_atoms": 0.357, "formation_energy_eV_per_atom": -4.045, "structure_is_from": "the Materials Project"}, {"formula": "F2", "space_group": "C2/c", "share_of_atoms": 0.071, "formation_energy_eV_per_atom": -0.048, "structure_is_from": "the Materials Project"}], "energy_above_that_mixture_meV_per_atom": 106}, "structure": {"cell": {"a": 7.89, "b": 10.523, "c": 12.088}, "sites": [["Ba", "4a", 0, 0, 0.25], ["Zr", "8j", 0.1293, 0.3235, 0], ["F", "4d", 0.5, 0, 0], ["F", "8j", 0.132, 0.7188, 0], ["F", "16k", 0.1027, 0.1921, 0.1221], ["F", "16k", 0.2465, 0.0832, 0.381]], "relaxed_in": "r²SCAN", "before_relaxation": {"source": "a calculated one from the Alexandria database", "space_group": "Ibam", "cell": {"a": 8.036, "b": 10.58, "c": 12.213}, "sites": [["Ba", "4a", 0, 0, 0.25], ["Zr", "8j", 0.1285, 0.3213, 0], ["F", "4d", 0.5, 0, 0], ["F", "8j", 0.1297, 0.7206, 0], ["F", "16k", 0.1069, 0.193, 0.1249], ["F", "16k", 0.2473, 0.0808, 0.3814]]}}, "notes_on_the_results": {"notes": ["Through its 8 F, Ba shares corners with 8 Zr. Through its 7 F, Zr shares corners with 4 Ba and 3 Zr.", "The magnetic order is undecided, since a rougher run with opposed spins, which are slight within the atomic spheres, ended near or below parallel spins and wasn't followed up.", "Its Fermi level lies about 0.1 eV below a gap of about 6.8 eV, with 2 holes between them for every 28 atoms. The crystal's carriers and moments are those of holes in its anions' p bands. A functional without exact exchange spreads such holes too far, and so can a hybrid on the same symmetric structure. A real crystal would probably trap them, on single anions or in bonds between two, and not be a magnetic metal."]}, "run_times": {"relaxation_and_ground_state": ["The learned potential PET-MAD, first guess at the structure, which DFT may not use (28 atoms): 14 s on 4 vCPUs (AMD EPYC).", "r²SCAN single point (28 atoms, 3×3×3 k-mesh, spin-polarised): 34 s on 4 vCPUs (AMD EPYC).", "r²SCAN single point, 9 runs: from 9 s (28 atoms, 72 k-points, light settings) to 45 s (56 atoms, 36 k-points, spin-polarised, light settings) on 16 vCPUs (AMD EPYC), summing to 3.9 min.", "r²SCAN relaxation, 2 runs (28 atoms, 75 k-points): 23 s (6 steps) and 39 s (spin-polarised, 8 steps) on 16 vCPUs (AMD EPYC).", "r²SCAN single point with band energies, 2 runs (28 atoms, 192 k-points, spin-polarised): 35 s (bands at 24 k-points) and 81 s (bands at 108 k-points) on 16 vCPUs.", "Together these used 1.9 vCPU-hours."]}}